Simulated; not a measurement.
{"formula": "Co2Ni6Ir", "space_group": "C2/m", "property": "magnetocrystalline anisotropy and orbital moments", "method": {"name": "r²SCAN with spin–orbit coupling, in the projected form, by second variation, summed by tetrahedra, without the spins' canting", "program": "dft", "known_error": "On 20 ferromagnetic metals in our tests, given their measured structures and orders, it had the measured easy direction for 16 and the anisotropy constant within a factor of two for 10, but another order can reverse its sign. r²SCAN has no unique form for spins that can tilt. On 60 random magnets with small cells, in the DFT code but with smearing, older PAW data and coarser k-meshes, the spin–orbit part in its multicollinear form, which we trust less, differed from the projected form's by a median of 21%, and had the other sign for 6."}, "notes": ["The anisotropy field is 2K/M, the magnetic hardness is √(K/μ₀M²), and the bound on the energy product is for a coercivity as large as that field.", "With so heavy an element, second variation can be a third off a self-consistent result.", "The anisotropy is for 0 K, and includes the dipolar energy. We haven't tested the orbital moments against measurements.", "An element's sites are numbered as they come in the structure.", "The remaining notes are on the crystal's structure and ground state.", "r²SCAN puts the magnetic metals Cr, Fe and Co too low in energy beside many of their compounds, so one that has been made can seem unstable, most of all where that element is among its competing phases.", "The magnetic orders were compared without spin–orbit coupling, which is strong on Ir, and can change which is lowest.", "r²SCAN can give a metal moments that are too large, or that the real one lacks, and can choose the wrong order."], "structure": {"cell": {"a": 8.009, "b": 3.515, "c": 7.549, "beta": 109.84}, "sites": [["Co", "4i", 0.3301, 0, 0.7691], ["Ni", "4i", 0.0006, 0, 0.663], ["Ni", "4i", 0.3337, 0, 0.1149], ["Ni", "4i", 0.3331, 0, 0.4476], ["Ir", "2a", 0, 0, 0]], "relaxed_in": "r²SCAN", "starting_structure": "a calculated one from the Alexandria database"}, "values": {"anisotropy_constant_MJ_per_m3": 2.7, "anisotropy_energy_meV_per_magnetic_atom": 0.21, "easy_axis": "[1 0 −0.31]", "hard_axis": "[0.54 0 1]", "direction_is_clear_of_the_k_point_error": true, "anisotropy_field_T": 6.3, "magnetic_hardness_parameter": 1.71, "bound_on_the_energy_product_kJ_per_m3": 229, "spin_magnetisation_T": 1.07, "orbital_moments_μB": {"spins along [1 0 −0.31]": {"Co": 0.102, "Ni1": 0.054, "Ni2": 0.057, "Ni3": 0.048, "Ir": 0.134}, "spins along b": {"Co": 0.084, "Ni1": 0.044, "Ni2": 0.041, "Ni3": 0.049, "Ir": 0.124}}}, "ground_state": {"method": "r²SCAN", "program": "dft", "energy_above_hull_meV_per_atom": 22, "magnetic_order": "ferromagnetic"}, "notes_on_the_results": {"notes": ["Spin–orbit coupling is added to the collinear state by second variation. In r²SCAN the spin moments within atomic spheres are Co 2.02, Ni1 0.83, Ni2 0.82, Ni3 0.84, Ir 0.84 μB. The magnetic atoms are taken to be those of Co, Ni1, Ni2 and Ni3.", "The easiest direction is [1 0 −0.31]. Spins along b cost 0.210 meV per magnetic atom more, and along [0.54 0 1], the hardest, 0.278. The barrier between the first two is K = 2.70 MJ/m³, to within about 0.11 from the k-points and how they are summed.", "In meV per magnetic atom, the energy along b less that along [1 0 −0.31] is made of +0.210 from spin–orbit coupling in second variation with smearing, +0.001 from removing the smearing and −0.001 from the dipolar fields between the atoms (without a sample's shape). Half the change in each element's spin–orbit energy is Co +0.181, Ni −0.134, Ir +0.134. That splits what two elements cause together equally between them, and would add up to the first part if second order were exact.", "Orbital moments are means over a site's atoms, projected on orthogonalised (Löwdin) atomic orbitals, in second variation, and positive where parallel to the atom's spin.", "The dipolar part is summed over the spin density of the run without spin–orbit coupling. It leaves out each atom's field on itself, taking an atom to be all the points that lie nearest to it.", "In its projected form, r²SCAN sees the spin density only along the direction that is being tested, so a tilt of the spins away from that direction has no exchange field. Symmetry lets the spins cant when they lie along some of these directions. The projected form leaves out the energy of that canting, which can exceed the whole anisotropy, and reverse its sign.", "The finest k-mesh has 14,580 points. The directions' energies are summed on it by tetrahedra, which have no smearing but converge more slowly with the k-mesh. The density, the spin and orbital moments and the elements' shares have a Gaussian smearing of 0.1 eV. The PAW data and the cutoff, of 627 eV, are the defaults of the DFT code."]}, "run_times": {"this_property": ["r²SCAN single point (9 atoms, 540 k-points, spin-polarised): 97 s on 8 vCPUs (Intel Xeon).", "NumPy and SciPy, dipolar sum over the spin density: 5 s on 8 vCPUs (Intel Xeon).", "r²SCAN single point with force-theorem magnetic anisotropy, continued from the converged state, 2 runs (9 atoms, 540 k-points, spin-polarised): 8.0 min (4,320-point k-mesh for the non-self-consistent bands) and 19 min (14,580-point k-mesh for the non-self-consistent bands) on 8 vCPUs (Intel Xeon).", "Together these used 3.9 vCPU-hours."]}}